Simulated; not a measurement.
{"formula": "Y6Cu2S", "space_group": "P2_1/c", "property": "orbital make-up of the electronic states", "method": {"name": "r²SCAN, with Löwdin's projections of the states", "program": "our DFT code", "known_error": "In our tests on 61 crystals, our DFT code and VASP agreed within 0.05 eV on a centre and 1 point on a share nine times in ten, but another choice of orbitals often changes a share by 10 to 60% of itself, and typically moves a centre by 0.1 eV, or by 0.3 for an early metal's d and 0.7 for a metal's p."}, "notes": ["Our DFT code projects the states on free atoms' orbitals, made orthogonal by Löwdin's method, and our own script averages over energy, so counts and shares are approximate.", "A shell's centre is the mean energy of the middle 80% of its filled states, over all its element's atoms, and its marks are the means around their 10% and 90% points. Its count includes its share of the bonds, so a formally empty shell has one too.", "Energies are from the Fermi level, and states are counted down to −12 eV, or −17 for Y 4d and S 3p. A shell may have gaps between its marks, so its centre is a mean and needn't be a level. Weight in a distant band can pull a mark far out, and the centre too.", "Densities of states are of both spins, and are converged to about 5%, except beside narrow peaks and in dips. Those at the Fermi level are averaged over about 0.1 eV, so beside a steep edge they take in its tail.", "The rest of the states lies in shells that aren't named, such as most elements' outer s, or in no orbital, as between the atoms. Most metals' empty p shells aren't projected on, so their neighbours' counts and shares take in part of that weight.", "The d shell of Y is wide enough to take in part of the neighbours' states, so its weight in the filled states and at the Fermi level can be too high."], "caution": "The crystal's structure or ground state is in some doubt; see the notes after the results.", "structure": {"cell": {"a": 6.501, "b": 7.203, "c": 11.751, "beta": 121.24}, "sites": [["Y", "4e", 0.1029, 0.04, 0.2544], ["Y", "4e", 0.2425, 0.6719, 0.0693], ["Y", "4e", 0.4022, 0.1933, 0.0697], ["Cu", "4e", 0.3219, 0.109, 0.7621], ["S", "2a", 0, 0, 0]], "relaxed_in": "r²SCAN", "starting_structure": "a calculated one from the Alexandria database"}, "values": {"filled_shells": {"Y 4d": {"electrons_per_atom": 2.1, "centre_eV": -1.41, "lower_mark_eV": -4.5, "upper_mark_eV": -0.2}, "Cu 3d": {"electrons_per_atom": 9.7, "centre_eV": -3.23, "lower_mark_eV": -3.4, "upper_mark_eV": -3.1}, "S 3p": {"electrons_per_atom": 4.6, "centre_eV": -5.1, "lower_mark_eV": -5.5, "upper_mark_eV": -3.3}}, "states_at_the_fermi_level_per_eV_per_atom": 0.82, "mean_states_per_eV_per_atom_in_ranges_from_the_fermi_level": {"−1.5 to 0 eV": 0.82, "−0.3 to 0 eV": 0.9, "0 to 0.3 eV": 0.65, "0 to 1.5 eV": 0.92}, "shares_at_the_fermi_level_percent": {"Y 4d": 77, "Cu 3d": 2, "S 3p": 1, "the rest": 21}, "states_at_the_fermi_level_per_eV_per_atom_of_its_element": {"Y 4d": 0.95, "Cu 3d": 0.077, "S 3p": 0.037}}, "ground_state": {"method": "r²SCAN", "program": "our DFT code", "energy_above_hull_meV_per_atom": 31, "magnetic_order": "ferromagnetic", "kind_of_order_is_decided_in_this_method": false}, "notes_on_the_results": {"notes": ["Within 1.5 eV of the Fermi level the density of states, per eV and atom and averaged over about 0.1 eV, is highest (1.13) at +0.80 eV. Within 1.5 eV of the Fermi level it is lowest (0.57) at −1.15 eV.", "The remaining notes are on the crystal's structure and ground state.", "The magnetic order is undecided, since a rougher run with opposed spins, which are slight within the atomic spheres, ended near or below parallel spins and wasn't followed up. DFT often gives a metal weak moments that the real one lacks, so this one's may not be real."]}, "run_times": {"this_property": ["Our DFT code, r²SCAN single point with density of states (18 atoms, 120 k-points, 630-point k-mesh for the density of states, spin-polarised): 5.5 min on 16 vCPUs (Intel Xeon)."]}}